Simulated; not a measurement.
{"formula": "K5AuO2I2", "space_group": "Pbam", "property": "phonon spectrum", "method": {"name": "harmonic phonons by finite displacements in r²SCAN+rVV10", "program": "The DFT code for the forces and phonopy 4.13 for the interpolation, with our own scripts for the force constants and sums", "known_error": "In our tests of r²SCAN on insulators without moments, the highest optical frequency at Γ, without any longitudinal shift, was typically 1.3% from the measured one (91 crystals) and the entropy at 298 K 1.2% (62), with nine in ten within about 6 and 4%, but one soft polar mode was 30% too low."}, "notes": ["The force constants are from frozen waves at 8 distinct wavevectors, on a superlattice that is at least 10 Å across.", "The LO–TO splitting is from Born charges and ε∞ found by perturbation theory with r²SCAN.", "The optical frequencies at Γ are without the shift of the longitudinal modes.", "The sums over the modes are given whether or not the crystal survives to each temperature, and leave out anharmonicity and thermal expansion.", "An instability between the calculated wavevectors could be missed, as could a weak one to a uniform strain.", "The Debye temperature is that of a Debye spectrum with the same mean frequency, and can lie far from the usual one, which rests on the sound waves.", "The dispersion's lines are in the reciprocal axes of the conventional cell, and run from Γ up to the wave that doubles the primitive cell. A point with * is interpolated, which is least sure for the lowest branches, and can make a real mode imaginary. At ζ = 0 the longitudinal modes have their shift for that direction.", "Wavevectors q are in the reciprocal axes of the conventional cell.", "The values leave out spin–orbit coupling.", "The remaining notes are on the crystal's structure and ground state.", "In our tests on compounds of Rh, Ir, Pd, Pt or Au with oxygen or a halogen, the gap in r²SCAN+rVV10 was typically 30 to 50% narrower than HSE06's, which may itself be too wide."], "values": {"has_imaginary_modes": false, "highest_frequency_cm-1": 562, "optical_frequencies_at_gamma_cm-1": [44, 44, 46, 46, 59, 61, 62, 62, 62, 63, 64, 66, 68, 73, 75, 93, 96, 97, 101, 103, 103, 103, 105, 108, 108, 109, 111, 114, 117, 118, 120, 122, 124, 126, 128, 131, 138, 140, 142, 147, 148, 148, 153, 167, 173, 203, 204, 233, 248, 261, 261, 273, 278, 510, 539, 553, 557], "highest_longitudinal_frequency_at_gamma_cm-1": 560, "frequencies_at_zone_boundary_cm-1": {"q = (0, 1/2, 0)": [23, 23, 25, 25, 40, 40, 57, 57, 60, 60, 62, 62, 64, 64, 66, 66, 73, 73, 94, 94, 99, 99, 104, 104, 105, 105, 107, 107, 108, 108, 115, 115, 121, 121, 128, 128, 130, 130, 135, 135, 144, 144, 150, 150, 151, 151, 171, 171, 204, 204, 240, 240, 261, 261, 283, 283, 541, 541, 555, 555], "q = (1/2, 0, 0)": [42, 42, 45, 45, 51, 51, 55, 55, 56, 56, 58, 58, 63, 63, 70, 70, 75, 75, 92, 92, 94, 94, 101, 101, 107, 107, 110, 110, 114, 114, 118, 118, 119, 119, 124, 124, 136, 136, 139, 139, 144, 144, 147, 147, 153, 153, 164, 164, 203, 203, 224, 224, 262, 262, 294, 294, 527, 527, 559, 559], "q = (1/2, 1/2, 0)": [45, 45, 45, 45, 46, 46, 49, 49, 58, 58, 62, 62, 66, 66, 70, 70, 76, 76, 89, 89, 93, 93, 101, 101, 108, 108, 113, 113, 113, 113, 116, 116, 117, 117, 132, 132, 134, 134, 136, 136, 147, 147, 147, 147, 152, 152, 160, 160, 203, 203, 225, 225, 262, 262, 293, 293, 527, 527, 559, 559], "q = (0, 0, 1/2)": [47, 48, 51, 51, 54, 57, 58, 58, 58, 60, 62, 63, 65, 66, 72, 76, 78, 79, 87, 90, 93, 93, 94, 94, 99, 107, 110, 112, 113, 116, 119, 120, 120, 126, 127, 129, 131, 131, 133, 139, 139, 141, 144, 148, 152, 164, 178, 180, 227, 235, 235, 240, 274, 277, 283, 294, 509, 522, 553, 555], "q = (0, 1/2, 1/2)": [52, 52, 54, 54, 55, 55, 58, 58, 59, 59, 60, 60, 65, 65, 73, 73, 78, 78, 87, 87, 94, 94, 97, 97, 103, 103, 106, 106, 116, 116, 120, 120, 126, 126, 127, 127, 131, 131, 134, 134, 144, 144, 145, 145, 156, 156, 181, 181, 231, 231, 236, 236, 276, 276, 288, 288, 516, 516, 554, 554], "q = (1/2, 0, 1/2)": [55, 55, 56, 56, 58, 58, 59, 59, 61, 61, 64, 64, 68, 68, 72, 72, 80, 80, 90, 90, 96, 96, 98, 98, 104, 104, 105, 105, 114, 114, 117, 117, 125, 125, 129, 129, 131, 131, 133, 133, 135, 135, 148, 148, 158, 158, 186, 186, 221, 221, 230, 230, 283, 283, 287, 287, 518, 518, 553, 553], "q = (1/2, 1/2, 1/2)": [55, 55, 56, 56, 59, 59, 60, 60, 61, 61, 62, 62, 63, 63, 79, 79, 80, 80, 90, 90, 95, 95, 98, 98, 102, 102, 109, 109, 116, 116, 117, 117, 124, 124, 126, 126, 129, 129, 132, 132, 142, 142, 144, 144, 161, 161, 182, 182, 223, 223, 231, 231, 283, 283, 286, 286, 518, 518, 553, 553]}, "dispersion_cm-1": {"(ζ, 0, 0)": {"ζ = 0": [0, 0, 0, 44, 44, 46, 46, 59, 61, 62, 62, 62, 64, 64, 66, 68, 73, 75, 93, 96, 97, 101, 103, 103, 105, 106, 107, 108, 111, 114, 117, 118, 120, 122, 123, 124, 126, 128, 138, 140, 142, 144, 147, 148, 148, 153, 167, 173, 203, 204, 233, 248, 261, 261, 273, 298, 510, 553, 557, 560], "ζ = 1/4*": [22, 25, 36, 45, 47, 49, 50, 57, 57, 60, 61, 62, 64, 65, 66, 71, 73, 74, 93, 96, 97, 99, 100, 100, 102, 108, 108, 109, 112, 115, 119, 119, 119, 121, 126, 127, 128, 131, 135, 138, 143, 146, 147, 150, 151, 153, 163, 169, 203, 203, 229, 233, 261, 261, 284, 297, 515, 541, 557, 562], "ζ = 1/2": [42, 42, 45, 45, 51, 51, 55, 55, 56, 56, 58, 58, 63, 63, 70, 70, 75, 75, 92, 92, 94, 94, 101, 101, 107, 107, 110, 110, 114, 114, 118, 118, 119, 119, 124, 124, 136, 136, 139, 139, 144, 144, 147, 147, 153, 153, 164, 164, 203, 203, 224, 224, 262, 262, 294, 294, 527, 527, 559, 559]}, "(0, ζ, 0)": {"ζ = 0": [0, 0, 0, 44, 44, 46, 46, 59, 61, 62, 62, 62, 63, 64, 66, 68, 73, 75, 93, 96, 97, 101, 103, 103, 105, 106, 107, 108, 109, 111, 114, 117, 118, 122, 124, 126, 128, 131, 138, 140, 141, 142, 147, 148, 152, 153, 167, 177, 203, 204, 233, 248, 261, 261, 278, 286, 539, 544, 553, 557], "ζ = 1/4*": [12, 13, 21, 35, 37, 52, 54, 55, 59, 61, 63, 63, 64, 65, 65, 65, 73, 74, 93, 96, 98, 101, 102, 104, 105, 107, 107, 108, 108, 108, 115, 115, 121, 122, 123, 127, 130, 131, 135, 139, 142, 143, 148, 148, 152, 152, 168, 175, 203, 204, 235, 246, 261, 261, 280, 285, 539, 543, 554, 557], "ζ = 1/2": [23, 23, 25, 25, 40, 40, 57, 57, 60, 60, 62, 62, 64, 64, 66, 66, 73, 73, 94, 94, 99, 99, 104, 104, 105, 105, 107, 107, 108, 108, 115, 115, 121, 121, 128, 128, 130, 130, 135, 135, 144, 144, 150, 150, 151, 151, 171, 171, 204, 204, 240, 240, 261, 261, 283, 283, 541, 541, 555, 555]}, "(0, 0, ζ)": {"ζ = 0": [0, 0, 0, 44, 44, 46, 46, 59, 61, 62, 62, 62, 63, 64, 66, 68, 73, 75, 93, 96, 97, 101, 103, 103, 103, 105, 107, 108, 109, 111, 114, 117, 120, 122, 124, 126, 128, 131, 138, 140, 142, 145, 147, 148, 148, 153, 167, 173, 203, 204, 233, 248, 261, 273, 278, 293, 510, 539, 553, 557], "ζ = 1/4*": [28, 29, 49, 50, 50, 50, 51, 58, 59, 62, 62, 62, 66, 67, 72, 72, 73, 77, 92, 92, 93, 93, 95, 97, 98, 109, 110, 112, 115, 117, 120, 120, 122, 125, 125, 127, 127, 128, 135, 135, 143, 146, 146, 148, 151, 158, 172, 174, 215, 219, 234, 242, 274, 274, 278, 293, 509, 529, 553, 555], "ζ = 1/2": [47, 48, 51, 51, 54, 57, 58, 58, 58, 60, 62, 63, 65, 66, 72, 76, 78, 79, 87, 90, 93, 93, 94, 94, 99, 107, 110, 112, 113, 116, 119, 120, 120, 126, 127, 129, 131, 131, 133, 139, 139, 141, 144, 148, 152, 164, 178, 180, 227, 235, 235, 240, 274, 277, 283, 294, 509, 522, 553, 555]}}, "density_of_states": {"bin_width_cm-1": 40, "percent_of_modes": [2, 28, 24, 23, 4, 6, 3, 4, 0, 0, 0, 0, 1, 5, 0]}, "mean_frequency_cm-1": 149, "mean_frequency_by_element_cm-1": {"K": 122, "Au": 92, "O": 329, "I": 66}, "debye_temperature_of_the_mean_frequency_K": 286, "widest_gap_cm-1": 211, "branch_groups": [{"branches": 18, "range_cm-1": [0, 80], "kinetic_energy_percent": {"I": 58, "Au": 27, "K": 13}}, {"branches": 30, "range_cm-1": [86, 188], "kinetic_energy_percent": {"K": 90}}, {"branches": 4, "range_cm-1": [203, 248], "kinetic_energy_percent": {"O": 86, "K": 14}}, {"branches": 4, "range_cm-1": [261, 298], "kinetic_energy_percent": {"O": 93}}, {"branches": 4, "range_cm-1": [509, 562], "kinetic_energy_percent": {"O": 94}}], "zero_point_energy_meV_per_atom": 27.8, "vibrational_free_energy_meV_per_atom": {"50 K": 27, "100 K": 21, "200 K": -4, "298 K": -41, "600 K": -194, "1000 K": -457}, "vibrational_entropy_J_per_K_mol_atoms": {"50 K": 6.5, "100 K": 16.6, "200 K": 30.6, "298 K": 39.7, "600 K": 56.6, "1000 K": 69.2}, "isochoric_heat_capacity_J_per_K_mol_atoms": {"50 K": 10.9, "100 K": 17.9, "200 K": 22.1, "298 K": 23.4, "600 K": 24.5, "1000 K": 24.8}, "isochoric_specific_heat_at_298_K_J_per_g_K": 0.346, "mean_on_site_force_constant_N_per_m": {"K": 37, "Au": 200, "O": 124, "I": 36}, "rms_displacement_along_one_axis_at_298_K_Å": {"K": 0.137, "Au": 0.104, "O": 0.119, "I": 0.134}, "rms_displacement_along_one_axis_at_0_K_Å": {"K": 0.063, "Au": 0.036, "O": 0.066, "I": 0.047}, "rms_displacement_by_axis_at_298_K_Å": {"K": {"a": 0.14, "b": 0.138, "c": 0.134}, "Au": {"a": 0.109, "b": 0.102, "c": 0.102}, "O": {"a": 0.118, "b": 0.113, "c": 0.125}, "I": {"a": 0.136, "b": 0.133, "c": 0.132}}}, "structure": {"cell": {"a": 7.131, "b": 13.928, "c": 5.459}, "sites": [["K", "2a", 0, 0, 0], ["K", "4g", 0.0966, 0.2608, 0], ["K", "4h", 0.1684, 0.6008, 0.5], ["Au", "2c", 0, 0.5, 0], ["O", "4g", 0.1837, 0.6108, 0], ["I", "4h", 0.1537, 0.8551, 0.5]], "relaxed_in": "r²SCAN+rVV10", "starting_structure": "a measured one from the Crystallography Open Database"}, "ground_state": {"method": "r²SCAN+rVV10", "program": "dft", "energy_above_hull_meV_per_atom": 0, "magnetic_order": "none"}, "notes_on_the_results": {"notes": ["The zone's boundary is listed only where a wave doubles the cell. The softest mode there has 39% of its kinetic energy on I, 29% on Au and 28% on K, and moves the atoms mostly along c."]}, "run_times": {"this_property": ["r²SCAN+rVV10 single point (20 atoms, 32 k-points): 31 s on 4 vCPUs (AMD EPYC).", "r²SCAN+rVV10 single point, 89 runs: from 9 s (20 atoms, 32 k-points) to 36 s (40 atoms, 16 k-points) on 16 vCPUs, summing to 35 min.", "r²SCAN DFPT permittivity and Born charges with their ground state (20 atoms, 36 k-points, further k-points of its own for the field's response): 25 s on 16 vCPUs (AMD EPYC).", "phonopy, phonon spectrum and thermal properties from given force constants (20 atoms): 3 s on 4 vCPUs (AMD EPYC).", "phonopy, phonon density of states from given force constants (20 atoms): 2 s on 4 vCPUs (AMD EPYC).", "phonopy, phonon dispersion from given force constants (20 atoms): 1 s on 4 vCPUs (AMD EPYC).", "Together these used 9.6 vCPU-hours."]}}